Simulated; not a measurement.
{"formula": "RbLiF2", "space_group": "C2/c", "property": "phonon spectrum", "method": {"name": "harmonic phonons by finite displacements in r²SCAN", "program": "The DFT code for the forces and phonopy 4.13 for the interpolation, with our own scripts for the force constants and sums", "known_error": "In our tests of r²SCAN on insulators without moments, the highest optical frequency at Γ, without any longitudinal shift, was typically 1.3% from the measured one (91 crystals) and the entropy at 298 K 1.2% (62), with nine in ten within about 6 and 4%, but one soft polar mode was 30% too low."}, "notes": ["The force constants are from frozen waves at 6 distinct wavevectors, on a superlattice that is at least 11 Å across.", "The LO–TO splitting is from Born charges and ε∞ found by perturbation theory with r²SCAN.", "The optical frequencies at Γ are without the shift of the longitudinal modes.", "The sums over the modes are given whether or not the crystal survives to each temperature, and leave out anharmonicity and thermal expansion.", "An instability between the calculated wavevectors could be missed, as could a weak one to a uniform strain.", "The Debye temperature is that of a Debye spectrum with the same mean frequency, and can lie far from the usual one, which rests on the sound waves.", "The dispersion's lines are in the reciprocal axes of the conventional cell, and run from Γ up to the wave that doubles the primitive cell. A point with * is interpolated, which is least sure for the lowest branches, and can make a real mode imaginary. At ζ = 0 the longitudinal modes have their shift for that direction.", "Wavevectors q are in the reciprocal axes of the conventional cell. After ≡ comes the shortest equivalent one.", "The remaining notes are on the crystal's structure and ground state.", "The gap of a halide in r²SCAN is typically 25 to 35% too narrow, by our tests."], "structure": {"cell": {"a": 5.784, "b": 11.101, "c": 7.797, "beta": 96.1}, "sites": [["Rb", "8f", 0.2322, 0.0909, 0.4319], ["Li", "8f", 0.2429, 0.1982, 0.8608], ["F", "4e", 0, 0.3139, 0.25], ["F", "4e", 0, 0.8862, 0.25], ["F", "8f", 0.2096, 0.3607, 0.9159]], "relaxed_in": "r²SCAN", "starting_structure": "a calculated one from the Materials Project"}, "values": {"has_imaginary_modes": false, "highest_frequency_cm-1": 639, "optical_frequencies_at_gamma_cm-1": [60, 62, 73, 75, 77, 81, 83, 92, 99, 101, 105, 106, 107, 112, 122, 135, 136, 146, 164, 167, 195, 199, 200, 207, 218, 254, 259, 259, 264, 286, 322, 359, 360, 431, 440, 490, 502, 504, 531, 532, 547, 565, 574, 585, 621], "highest_longitudinal_frequency_at_gamma_cm-1": 639, "frequencies_at_zone_boundary_cm-1": {"q = (0, 0, 1/2)": [40, 40, 44, 44, 73, 73, 76, 76, 84, 84, 92, 92, 97, 97, 108, 108, 121, 121, 150, 150, 170, 170, 177, 177, 202, 202, 216, 216, 235, 235, 269, 269, 308, 308, 363, 363, 436, 436, 497, 497, 540, 540, 548, 548, 565, 565, 617, 617], "q = (1, 0, 0) ≡ (0, 1, 0)": [42, 44, 55, 63, 64, 69, 70, 84, 85, 86, 92, 92, 97, 98, 105, 107, 125, 133, 138, 140, 157, 157, 175, 190, 191, 199, 200, 217, 237, 255, 260, 274, 299, 331, 356, 366, 430, 441, 492, 502, 520, 534, 546, 546, 574, 593, 599, 614], "q = (1/2, 1/2, 1/2)": [51, 58, 63, 65, 68, 70, 70, 78, 79, 88, 93, 104, 106, 106, 107, 109, 119, 133, 139, 162, 166, 178, 179, 190, 193, 195, 228, 229, 242, 242, 263, 271, 307, 324, 327, 335, 430, 442, 490, 499, 513, 533, 542, 568, 587, 592, 602, 611], "q = (1/2, 1/2, 0)": [54, 55, 57, 62, 67, 68, 74, 77, 79, 83, 94, 99, 102, 109, 118, 119, 124, 126, 151, 163, 165, 170, 183, 184, 192, 198, 212, 214, 238, 248, 277, 284, 306, 313, 335, 337, 434, 435, 502, 505, 508, 519, 550, 556, 585, 596, 605, 610], "q = (1, 0, 1/2) ≡ (0, 1, 1/2)": [55, 55, 60, 60, 70, 70, 78, 78, 85, 85, 91, 91, 96, 96, 105, 105, 128, 128, 147, 147, 159, 159, 172, 172, 198, 198, 219, 219, 236, 236, 260, 260, 318, 318, 361, 361, 434, 434, 516, 516, 519, 519, 550, 550, 565, 565, 615, 615]}, "dispersion_cm-1": {"(ζ, 0, 0)": {"ζ = 0": [0, 0, 0, 60, 62, 73, 75, 77, 81, 83, 95, 99, 101, 105, 106, 107, 120, 135, 136, 146, 164, 165, 169, 195, 199, 200, 207, 219, 254, 259, 264, 275, 286, 322, 359, 362, 431, 440, 494, 504, 509, 531, 532, 547, 565, 585, 621, 630], "ζ = 1/2*": [43, 52, 56, 62, 65, 70, 78, 82, 83, 87, 89, 97, 106, 110, 118, 118, 126, 126, 154, 157, 165, 170, 181, 189, 190, 200, 211, 214, 238, 246, 274, 288, 305, 313, 335, 337, 434, 435, 499, 507, 509, 519, 553, 553, 586, 592, 604, 613], "ζ = 1": [42, 44, 55, 63, 64, 69, 70, 84, 85, 86, 92, 92, 97, 98, 105, 107, 125, 133, 138, 140, 157, 157, 175, 190, 191, 199, 200, 217, 237, 255, 260, 274, 299, 331, 356, 366, 430, 441, 492, 502, 520, 534, 546, 546, 574, 593, 599, 614]}, "(0, ζ, 0)": {"ζ = 0": [0, 0, 0, 60, 64, 73, 75, 77, 81, 83, 92, 99, 101, 106, 106, 112, 122, 128, 135, 146, 164, 167, 176, 195, 199, 202, 207, 218, 254, 259, 259, 264, 286, 322, 359, 360, 431, 440, 490, 502, 531, 532, 546, 547, 574, 585, 605, 621], "ζ = 1/2*": [25, 29, 57, 65, 65, 68, 73, 75, 82, 83, 85, 94, 95, 102, 106, 111, 123, 132, 138, 150, 158, 162, 173, 193, 196, 199, 203, 216, 250, 256, 260, 266, 292, 326, 357, 364, 431, 440, 491, 502, 525, 533, 546, 547, 574, 589, 602, 617], "ζ = 1": [42, 44, 55, 63, 64, 69, 70, 84, 85, 86, 92, 92, 97, 98, 105, 107, 125, 133, 138, 140, 157, 157, 175, 190, 191, 199, 200, 217, 237, 255, 260, 274, 299, 331, 356, 366, 430, 441, 492, 502, 520, 534, 546, 546, 574, 593, 599, 614]}, "(0, 0, ζ)": {"ζ = 0": [0, 0, 0, 60, 62, 73, 75, 77, 81, 83, 94, 99, 101, 105, 106, 107, 114, 135, 136, 146, 164, 166, 178, 195, 199, 200, 207, 221, 254, 259, 259, 264, 286, 322, 359, 367, 431, 440, 492, 504, 531, 532, 547, 551, 565, 585, 603, 621], "ζ = 1/4*": [21, 24, 45, 55, 57, 75, 76, 78, 82, 83, 91, 96, 100, 103, 107, 107, 116, 128, 144, 145, 169, 173, 176, 183, 194, 201, 219, 220, 238, 247, 264, 271, 294, 318, 360, 366, 432, 439, 493, 502, 535, 535, 547, 550, 563, 576, 609, 620], "ζ = 1/2": [40, 40, 44, 44, 73, 73, 76, 76, 84, 84, 92, 92, 97, 97, 108, 108, 121, 121, 150, 150, 170, 170, 177, 177, 202, 202, 216, 216, 235, 235, 269, 269, 308, 308, 363, 363, 436, 436, 497, 497, 540, 540, 548, 548, 565, 565, 617, 617]}}, "density_of_states": {"bin_width_cm-1": 40, "percent_of_modes": [1, 15, 18, 8, 11, 7, 6, 4, 5, 1, 4, 1, 6, 6, 5, 4]}, "mean_frequency_cm-1": 252, "mean_frequency_by_element_cm-1": {"Rb": 83, "Li": 483, "F": 221}, "debye_temperature_of_the_mean_frequency_K": 483, "widest_gap_cm-1": 59, "branch_groups": [{"branches": 36, "range_cm-1": [0, 370], "kinetic_energy_percent": {"F": 62, "Rb": 33}}, {"branches": 2, "range_cm-1": [429, 442], "kinetic_energy_percent": {"Li": 89, "F": 11}}, {"branches": 10, "range_cm-1": [489, 639], "kinetic_energy_percent": {"Li": 84, "F": 16}}], "zero_point_energy_meV_per_atom": 46.9, "vibrational_free_energy_meV_per_atom": {"50 K": 46, "100 K": 43, "200 K": 26, "298 K": 0, "600 K": -119, "1000 K": -334}, "vibrational_entropy_J_per_K_mol_atoms": {"50 K": 3.8, "100 K": 10.4, "200 K": 21.3, "298 K": 29.2, "600 K": 45.2, "1000 K": 57.6}, "isochoric_heat_capacity_J_per_K_mol_atoms": {"50 K": 6.7, "100 K": 12.6, "200 K": 18.6, "298 K": 21.3, "600 K": 23.9, "1000 K": 24.5}, "isochoric_specific_heat_at_298_K_J_per_g_K": 0.653, "mean_on_site_force_constant_N_per_m": {"Rb": 41, "Li": 103, "F": 71}, "rms_displacement_along_one_axis_at_298_K_Å": {"Rb": 0.136, "Li": 0.125, "F": 0.146}, "rms_displacement_along_one_axis_at_0_K_Å": {"Rb": 0.052, "Li": 0.079, "F": 0.074}, "rms_displacement_by_axis_at_298_K_Å": {"Rb": {"a": 0.139, "b": 0.139, "c": 0.131}, "Li": {"a": 0.123, "b": 0.132, "c": 0.118}, "F": {"a": 0.145, "b": 0.154, "c": 0.137}}}, "ground_state": {"method": "r²SCAN", "program": "dft", "energy_above_hull_meV_per_atom": 4, "magnetic_order": "none"}, "notes_on_the_results": {"notes": ["The zone's boundary is listed only where a wave doubles the cell. The softest mode there has 72% of its kinetic energy on Rb and 24% on F, and moves the atoms mostly along b."]}, "run_times": {"this_property": ["r²SCAN single point, 27 runs (16 atoms, 48 k-points): 10 to 16 s each on 4 vCPUs (AMD EPYC), summing to 6.2 min.", "r²SCAN single point, 85 runs (32 atoms, 24 k-points): 6 to 16 s each on 16 vCPUs (AMD EPYC), summing to 13 min.", "r²SCAN DFPT permittivity and Born charges with their ground state (16 atoms, 45 k-points, further k-points of its own for the field's response): 10 s on 16 vCPUs (AMD EPYC).", "phonopy, phonon spectrum and thermal properties from given force constants (16 atoms): 8 s on 4 vCPUs (AMD EPYC).", "phonopy, phonon density of states from given force constants (16 atoms): 4 s on 4 vCPUs (AMD EPYC).", "phonopy, phonon dispersion from given force constants (16 atoms): 2 s on 4 vCPUs (AMD EPYC).", "Together these used 4.0 vCPU-hours."]}}